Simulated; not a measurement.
{"formula": "TaNb3Ru4", "space_group": "P4/mmm", "property": "relaxed structure and formation energy", "method": {"name": "r²SCAN", "program": "dft", "known_error": "On alloys and other crystals with few anions or none in our tests, it missed measured formation enthalpies by 0.05 eV per atom and volumes by 1.5% on average."}, "notes": ["A learned potential took the relaxation's first steps, and DFT finished it. No distortion of lower symmetry was looked for, except any that an order of spins or orbitals brings, so the crystal may be unstable against one.", "The values with spin–orbit coupling rest on a further run, with no atom moved. All the others leave it out.", "The hull is built from a list of measured and predicted phases of these elements, in the same method. Most of those were relaxed by a learned potential and then loosely by DFT, which in a few left the potential's cell as it was.", "In our tests the cohesive energies of 22 transition metals missed by 0.4 eV per atom on average, and a compound carries its elements' errors in proportion.", "The states at the Fermi level are averaged over about 0.1 eV.", "A label such as Nb1 counts that element's sites, in the structure's order.", "The formation energy is relative to bcc Ta, bcc Nb and hcp Ru.", "Our list of phases has no other structure of this formula, so none was compared."], "values": {"formation_energy_eV_per_atom": -0.283, "energy_above_hull_meV_per_atom": 61, "cohesive_energy_eV_per_atom": 6.84, "band_gap_eV": 0.0, "states_at_fermi_level_per_eV_per_atom": 0.87, "unenhanced_sommerfeld_coefficient_mJ_per_K2_per_mol_of_atoms": 2.05, "density_g_per_cm3": 11.31, "volume_Å3_per_atom": 15.85, "magnetic_order": "none", "formation_energy_with_spin_orbit_eV_per_atom": -0.286, "band_gap_with_spin_orbit_eV": 0.0, "states_at_fermi_level_with_spin_orbit_per_eV_per_atom": 0.87, "dimensions_of_bonding": 3, "is_polar": false, "nearest_neighbours_Å": {"Nb–Ru": 2.67, "Ta–Ru": 2.67}, "neighbours": {"Ta": "8 Ru at 2.67 Å, 4 Ta at 3.05 Å and 2 Nb at 3.41 Å", "Nb1": "8 Ru at 2.67 Å and 6 Nb (4 at 3.05 and 2 at 3.41 Å)", "Nb2": "8 Ru at 2.83 Å, 5 Nb (4 at 3.05 and 1 at 3.41 Å) and 1 Ta at 3.41 Å", "Ru1": "4 Ta at 2.67 Å, 4 Nb at 2.83 Å and 5 Ru (4 at 3.05 and 1 at 3.15 Å)", "Ru2": "8 Nb (4 at 2.67 and 4 at 2.83 Å) and 5 Ru (4 at 3.05 and 1 at 3.16 Å)"}, "lowest_mixture_of_other_formulas": [{"formula": "TaNb5Ru6", "space_group": "Immm", "share_of_atoms": 0.875, "formation_energy_eV_per_atom": -0.335, "structure_is_by_analogy": true}, {"formula": "Ta5NbRu6", "space_group": "Immm", "share_of_atoms": 0.125, "formation_energy_eV_per_atom": -0.407, "structure_is_by_analogy": true}], "energy_above_that_mixture_meV_per_atom": 61}, "structure": {"cell": {"a": 3.047, "c": 13.658}, "sites": [["Ta", "1a", 0, 0, 0], ["Nb", "1b", 0, 0, 0.5], ["Nb", "2g", 0, 0, 0.25], ["Ru", "2h", 0.5, 0.5, 0.1151], ["Ru", "2h", 0.5, 0.5, 0.3842]], "relaxed_in": "r²SCAN", "before_relaxation": {"source": "a calculated one from the Alexandria database", "space_group": "P4/mmm", "cell": {"a": 3.064, "c": 13.763}, "sites": [["Ta", "1a", 0, 0, 0], ["Nb", "1b", 0, 0, 0.5], ["Nb", "2g", 0, 0, 0.2498], ["Ru", "2h", 0.5, 0.5, 0.1155], ["Ru", "2h", 0.5, 0.5, 0.3827]]}}, "notes_on_the_results": {"notes": ["No lower state came from starting with parallel or opposed spins."]}, "run_times": {"relaxation_and_ground_state": ["The learned potential PET-MAD, first guess at the structure, which DFT may not use (8 atoms): 11 s on 4 vCPUs (AMD EPYC).", "r²SCAN single point, 19 runs: from 6 s (8 atoms, 256 k-points, light settings) to 71 s (8 atoms, 256 k-points, spin-polarised, light settings) on 4 vCPUs, summing to 11 min.", "r²SCAN single point (16 atoms, 128 k-points, spin-polarised, light settings): 19 s on 16 vCPUs (AMD EPYC).", "r²SCAN relaxation (8 atoms, 288 k-points, 6 steps): 2.4 min on 4 vCPUs (Intel Xeon).", "r²SCAN relaxation (8 atoms, 676 k-points, 6 steps): 19 s on 16 vCPUs (AMD EPYC).", "r²SCAN single point with band energies (8 atoms, 324 k-points, bands at 198 k-points): 16 s on 4 vCPUs (AMD EPYC).", "r²SCAN single point with density of states (8 atoms, 200 k-points, 1,600-point k-mesh for the density of states): 19 s on 4 vCPUs (AMD EPYC).", "r²SCAN+SOC single point with density of states (8 atoms, 200 k-points, 1,600-point k-mesh for the density of states): 84 s on 16 vCPUs (Intel Xeon).", "Together these used 88 vCPU-minutes."]}}